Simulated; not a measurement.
{"formula": "CoNi8Cu2", "space_group": "C2/m", "property": "magnetic ground state among collinear orders", "method": {"name": "r²SCAN", "program": "dft", "known_error": "On metals of V to Ni other than oxides and halides in our tests, it told rightly whether a magnet has a net moment or is an antiferromagnet in 82 of 96, made strong magnets' net moments 14% too large on average, and gave moments to 13 of 22 that have no magnetic order. Its competing phases and elements may have used any of our builds. Put on one zero, their energies agreed within 0.13 meV per atom in nine of ten, but about one magnetic run in fifty ended in another state."}, "notes": ["The moments are spins alone, and a site's is that within a sphere whose radius is about 0.4 of its atom's shortest bond.", "A label such as Ni1 counts that element's sites, in the structure's order.", "Moments that are too large can reverse the polarisation's sign, as they do in iron.", "r²SCAN puts the magnetic metals Cr, Fe and Co too low in energy beside many of their compounds, so one that has been made can seem unstable, most of all where that element is among its competing phases.", "In our tests r²SCAN made most magnetic metals' net moments too large, a few by over half. A weak moment can be several times too large, and even a large one may not be real."], "caution": "Some of these results are doubtful; see the notes after them.", "values": {"magnetic_order": "ferromagnetic", "kind_of_order_is_decided_in_this_method": true, "net_moment_μB_per_formula_unit": 7.28, "magnetisation_T": 0.72, "site_moments_μB": {"Co": 2.06, "Ni1": 0.7, "Ni2": 0.71, "Ni3": 0.74, "Ni4": 0.78}, "spin_polarisation_at_fermi_level_percent": -67, "list_of_orders": [{"order": "parallel spins", "energy_meV_per_magnetic_atom": 0}, {"order": "spins opposed in none of the Ni1–Ni1 pairs at 2.43 Å, none of the Co–Ni1 pairs at 2.44 Å, none of the Ni1–Ni4 pairs at 2.44 Å, none of the Co–Ni3 pairs at 2.46 Å and all of the Ni1–Ni3 pairs at 3.57 Å", "energy_meV_per_magnetic_atom": 19.7}, {"order": "spins opposed in all of the Ni1–Ni1 pairs at 2.43 Å, none of the Co–Ni1 pairs at 2.44 Å, none of the Ni1–Ni4 pairs at 2.44 Å, none of the Co–Ni3 pairs at 2.46 Å and all of the Ni1–Ni3 pairs at 3.57 Å", "energy_meV_per_magnetic_atom": 31}]}, "structure": {"cell": {"a": 12.585, "b": 3.516, "c": 5.5, "beta": 104.9}, "sites": [["Co", "2a", 0, 0, 0], ["Ni", "4i", 0.0884, 0, 0.4494], ["Ni", "4i", 0.1808, 0, 0.9092], ["Ni", "4i", 0.3657, 0, 0.8252], ["Ni", "4i", 0.4565, 0, 0.2726], ["Cu", "4i", 0.2738, 0, 0.3647]], "relaxed_in": "r²SCAN", "starting_structure": "a calculated one from the Alexandria database"}, "ground_state": {"method": "r²SCAN", "program": "dft", "energy_above_hull_meV_per_atom": 34}, "notes_on_the_results": {"notes": ["By their coarse meshes of k-points, the list's energies can be several meV off.", "The polarisation is averaged over about 0.1 eV, and is negative since it favours the minority spin.", "This is the lowest state found from 27 collinear starts. The list's distances and energies, per Co or Ni atom, are from rougher runs with fewer k-points, on the structure relaxed from parallel spins. With the two compared states relaxed and with the full k-points, the best other state lies 17.3 meV per Co or Ni atom higher. The list leaves out further states, from +40 up."]}}